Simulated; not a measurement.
{"formula": "Sr2Si", "space_group": "Pnma", "property": "spin–orbit splittings at the band edges", "method": {"name": "r²SCAN with spin–orbit coupling", "program": "dft", "known_error": "In our tests on 11 semiconductors with no atom heavier than tellurium, r²SCAN's split-off energies were typically 5% under the measured ones (in Carrier and Wei, arXiv:cond-mat/0403409), while its gaps are usually too narrow, and its spin splittings have had only one test against measurement (Sakano et al., arXiv:1205.3005)."}, "notes": ["The bands, and so the gap, were made self-consistent with spin–orbit coupling, with no atom moved.", "The crystal has an inversion, which with time reversal keeps every level twofold, so no band's spins are split."], "values": {"r²SCAN_gap_without_the_coupling_eV": 0.62, "r²SCAN_gap_with_the_coupling_eV": 0.63, "valence_top_at": "Γ", "conduction_bottom_at": "Γ", "valence_spin_splitting_meV": 0, "valence_spin_splitting_coefficient_α_eV_Å": 0, "conduction_spin_splitting_meV": 0, "conduction_spin_splitting_coefficient_α_eV_Å": 0}, "structure": {"cell": {"a": 8.126, "b": 5.142, "c": 9.584}, "sites": [["Sr", "4c", 0.0178, 0.25, 0.1736], ["Sr", "4c", 0.1505, 0.25, 0.5787], ["Si", "4c", 0.2529, 0.25, 0.8986]], "relaxed_in": "r²SCAN", "starting_structure": "a measured one from the Crystallography Open Database"}, "ground_state": {"method": "r²SCAN", "program": "dft", "energy_above_hull_meV_per_atom": 0, "magnetic_order": "none"}, "notes_on_the_results": {"notes": ["Without the coupling, neither edge is a threefold level that lies clear of the other bands, so no split-off energy is given.", "The remaining notes are on the crystal's structure and ground state.", "At its size, the gap in r²SCAN is typically 20 to 40% too narrow, by our tests, and can be under half the real one."]}, "run_times": {"this_property": ["r²SCAN+SOC single point with band energies (12 atoms, 54 k-points, with a search for the band edges): 97 s on 16 vCPUs (AMD EPYC)."]}}